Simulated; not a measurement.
{"formula": "La2NiRh3Si4", "space_group": "P-4m2", "property": "plasma frequency and Fermi velocity", "method": {"name": "r²SCAN", "program": "The DFT code and BoltzTraP2 26.3.1", "known_error": "In our tests on 28 metals, its plasma frequencies missed the measured ones by 13% in the median and were mostly too high, most of all in the magnets Fe and FeSn, at 1.7 and 2.6 times the measured."}, "notes": ["BoltzTraP2 interpolated the bands from 180 irreducible k-points. The sums over the Fermi surface are at 300 K, without spin–orbit coupling. The plasma frequency is Drude's, unscreened. All electrons are taken to have one mean free path λ, which isn't calculated. Correlations that make electrons heavier are left out.", "These are the figures of the magnetic order that is given, and can change much with that order."], "caution": "The crystal's structure or ground state is in some doubt; see the notes after the results.", "values": {"plasma_frequency_eV": 3.83, "rms_fermi_velocity_1e5_m_per_s": 3.81, "resistivity_times_mean_free_path_1e-16_ohm_m2": 14.2, "lowest_plasma_frequency_eV": 1.97, "highest_plasma_frequency_eV": 4.48, "resistivity_times_mean_free_path_along_best_axis_1e-16_ohm_m2": 10.5, "resistivity_times_mean_free_path_along_worst_axis_1e-16_ohm_m2": 46.8}, "structure": {"cell": {"a": 4.194, "c": 9.855}, "sites": [["La", "2g", 0, 0.5, 0.2518], ["Ni", "1a", 0, 0, 0], ["Rh", "1b", 0.5, 0.5, 0], ["Rh", "2g", 0, 0.5, 0.6259], ["Si", "1c", 0.5, 0.5, 0.5], ["Si", "1d", 0, 0, 0.5], ["Si", "2g", 0, 0.5, 0.8772]], "relaxed_in": "r²SCAN", "starting_structure": "a calculated one from the Alexandria database"}, "ground_state": {"method": "r²SCAN", "program": "dft", "energy_above_hull_meV_per_atom": 90, "magnetic_order": "antiferromagnetic", "kind_of_order_is_decided_in_this_method": false}, "notes_on_the_results": {"notes": ["The plasma frequency is 4.48 eV in the ab plane and 1.97 along c, with a root mean square of 3.83. On their own k-mesh, these sums have 0.67 states per eV and atom at the Fermi level.", "The resistivity times λ is 10.5 × 10⁻¹⁶ Ω m² in the ab plane and 46.8 along c, with a harmonic mean of 14.2.", "The remaining notes are on the crystal's structure and ground state.", "The magnetic order is undecided, since the lowest states are too close to rank with confidence. Only some starts reach its moments, and DFT often gives such a metal moments that the real one lacks, so this one's may not be real."]}, "run_times": {"this_property": ["r²SCAN single point with band energies, 5 runs (20 atoms, 288 k-points, spin-polarised): from 44 s (bands at 40 k-points) to 3.4 min (bands at 320 k-points) on 16 vCPUs (AMD EPYC), summing to 9.7 min.", "BoltzTraP2, band interpolation and Boltzmann transport, 3 runs (20 atoms, 34 bands): from 6 s (40 irreducible k-points) to 7 s (180 irreducible k-points) on 4 vCPUs (AMD EPYC), summing to 19 s.", "Together these used 2.6 vCPU-hours."]}}